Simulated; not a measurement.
{"formula": "Ca2InOsO6", "space_group": "P2_1/c", "property": "relaxed structure and formation energy", "method": {"name": "r²SCAN", "program": "dft", "known_error": "On oxides and halides in our tests, it missed measured formation enthalpies by 0.07 eV per atom and volumes by 1% on average. Its competing phases and elements may have used any of our builds. Put on one zero, their energies agreed within 0.13 meV per atom in nine of ten, but about one magnetic run in fifty ended in another state."}, "notes": ["A learned potential took the relaxation's first steps, and DFT finished it. No distortion of lower symmetry was looked for, except any that an order of spins or orbitals brings, so the crystal may be unstable against one.", "The values with spin–orbit coupling rest on a further run, with no atom moved and the spins started along c. All the others leave it out.", "The hull is built from a list of measured and predicted phases of these elements, in the same method. Most of those were relaxed by a learned potential and then loosely by DFT, which in a few left the potential's cell as it was.", "In our tests the cohesive energies of 22 transition metals missed by 0.4 eV per atom on average, and a compound carries its elements' errors in proportion.", "A label such as O1 counts that element's sites, in the structure's order.", "Our list of phases has no other structure of this formula, so none was compared.", "Its gap is called direct or indirect in the zone of the magnetic cell, which is twice as large as the crystal's primitive cell and folds its bands.", "With spin–orbit coupling a gap in r²SCAN is usually too narrow, so it needn't be nearer the real one than the gap without.", "The magnetic orders were compared without spin–orbit coupling, which is strong on Os, and can change which is lowest.", "r²SCAN can choose the wrong magnetic order, or give one to a crystal that really has none."], "caution": "Some of these results are doubtful; see the notes after them.", "structure": {"cell": {"a": 5.476, "b": 5.691, "c": 9.564, "beta": 124.81}, "sites": [["Ca", "4e", 0.2646, 0.0584, 0.7487], ["In", "2a", 0, 0, 0], ["Os", "2d", 0.5, 0, 0.5], ["O", "4e", 0.1559, 0.0402, 0.2623], ["O", "4e", 0.2607, 0.6887, 0.0523], ["O", "4e", 0.376, 0.2128, 0.0588]], "relaxed_in": "r²SCAN", "before_relaxation": {"source": "a calculated one from the Materials Project", "space_group": "P2_1/c", "cell": {"a": 5.543, "b": 5.758, "c": 9.649, "beta": 124.49}, "sites": [["Ca", "4e", 0.2682, 0.0584, 0.7512], ["In", "2a", 0, 0, 0], ["Os", "2d", 0.5, 0, 0.5], ["O", "4e", 0.1531, 0.0403, 0.2635], ["O", "4e", 0.267, 0.6898, 0.0571], ["O", "4e", 0.377, 0.2121, 0.0591]]}}, "values": {"formation_energy_eV_per_atom": -2.248, "energy_above_hull_meV_per_atom": 0, "cohesive_energy_eV_per_atom": 5.42, "band_gap_eV": 1.17, "gap_is_direct": false, "least_direct_gap_eV": 1.24, "density_g_per_cm3": 6.53, "volume_Å3_per_atom": 12.24, "magnetic_order": "antiferromagnetic", "kind_of_order_is_decided_in_this_method": true, "net_moment_μB_per_formula_unit": 0.0, "formation_energy_with_spin_orbit_eV_per_atom": -2.248, "band_gap_with_spin_orbit_eV": 1.05, "dimensions_of_bonding": 3, "is_polar": false, "nearest_neighbours_Å": {"Os–O": 1.97, "In–O": 2.15, "Ca–O": 2.31}, "neighbours": {"Ca": "8 O at 2.31 to 2.81 Å [1 more O at 3.28 Å]", "In": "6 O (4 at 2.15 and 2 at 2.17 Å) [InO₆ octahedron]", "Os": "6 O at 1.97 Å [OsO₆ octahedron]", "O1": "1 Os at 1.97 Å, 1 In at 2.15 Å and 2 Ca at 2.31 and 2.38 Å", "O2": "1 Os at 1.97 Å, 1 In at 2.15 Å and 3 Ca (1 at 2.34, 1 at 2.61 and 1 at 2.77 Å)", "O3": "1 Os at 1.97 Å, 1 In at 2.17 Å and 3 Ca (1 at 2.35, 1 at 2.57 and 1 at 2.81 Å)"}, "shortest_distances_of_other_pairs_Å": {"Ca–In": 3.18, "Ca–Os": 3.2, "Ca–Ca": 3.83, "In–Os": 3.93}, "lowest_mixture_of_other_formulas": [{"formula": "Ca4Os2O9", "space_group": "P2_1/c", "share_of_atoms": 0.75, "formation_energy_eV_per_atom": -2.38, "structure_is_by_analogy": true}, {"formula": "In2O3", "space_group": "Ia-3", "share_of_atoms": 0.25, "formation_energy_eV_per_atom": -1.851, "structure_is_from": "the Materials Project"}], "energy_above_that_mixture_meV_per_atom": 0}, "measured": ["The measured magnetic order is antiferromagnetic, by magnetic measurements, at low temperature (Feng et al., Physics Procedia, 2013).", "The measured Néel temperature is 14 K, by magnetic measurements (Feng et al., Physics Procedia, 2013).", "A real order can be non-collinear, or repeat over a longer distance than any of the few arrangements that are calculated."], "notes_on_the_results": {"notes": ["Through its 8 O, Ca shares faces with 1 In and 1 Os, edges with 4 Ca, 2 In and 2 Os, and corners with 6 Ca, 1 In and 1 Os. Through its 6 O, In shares faces with 2 Ca, edges with 4 Ca, and corners with 2 Ca and 6 Os. Through its 6 O, Os shares faces with 2 Ca, edges with 4 Ca, and corners with 2 Ca and 6 In.", "The formation energy is relative to fcc Ca, tetragonal In, hcp Os and O₂ molecules.", "The relaxed crystal is itself among the listed phases, one from the Materials Project, and the Materials Project or the COD lists a sample in its space group.", "Its band edges weren't searched for again with spin–orbit coupling, so its gap with that may be too wide.", "Without a U, the gap in r²SCAN of a compound with moments on an open d shell can be several times too narrow."]}, "run_times": {"relaxation_and_ground_state": ["r²SCAN single point, 10 runs (spin-polarised): from 5 s (20 atoms, 36 k-points) to 27 s (40 atoms, 48 k-points, light settings) on 16 vCPUs (AMD EPYC), summing to 2.3 min.", "r²SCAN single point, 5 runs: from 17 s (20 atoms, 72 k-points, light settings) to 3.1 min (20 atoms, 150 k-points, spin-polarised) on 4 vCPUs, summing to 7.0 min.", "r²SCAN single point (40 atoms, 96 k-points, spin-polarised): 4 s on one H100 GPU.", "r²SCAN relaxation (20 atoms, 72 k-points, spin-polarised, 5 steps): 21 s on 16 vCPUs (AMD EPYC).", "r²SCAN single point with band energies, 2 runs (40 atoms, spin-polarised): 20 s (18 k-points, bands at 14 k-points) and 91 s (96 k-points, bands at 92 k-points) on 16 vCPUs.", "r²SCAN single point with band energies (40 atoms, 96 k-points, bands at 33 k-points, spin-polarised): 5 s on one H100 GPU.", "r²SCAN+SOC single point with band energies (40 atoms, 18 k-points, bands at 14 k-points): 16 s on one H100 GPU.", "Together these used 1.7 vCPU-hours and 25 s of an H100."]}}